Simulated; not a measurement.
{"formula": "Hf5CuSb3", "space_group": "P6_3/mcm", "property": "shifts of the vibrations at Γ with pressure", "method": {"name": "harmonic modes at Γ, from force constants by perturbation theory in r²SCAN, in cells with 2% less and more volume, with the shape and atoms relaxed", "program": "The DFT code, with our own scripts for the modes and their slopes", "known_error": "In our only test on a metal, Sb, the slope was nearly twice the measured one, while in 14 insulators without moments, half of 62 measured slopes, all under 10 cm⁻¹ per GPa, were met within 0.4."}, "notes": ["A Grüneisen parameter is −d ln ν/d ln V, and a slope is that times the frequency over the bulk modulus, both at zero pressure and 0 K.", "In our tests, two codes' Grüneisen parameters differed by up to 0.15 for lines above 170 cm⁻¹, and mostly by up to 0.4 for those from 90 to 150, and none under 90 was compared. For a line near 90 cm⁻¹ that pressure softens fast, they were −5.9 and −4.4.", "In our tests on 20 non-magnetic metals in r²SCAN, 1.5 times the k-points along each axis changed the highest line's Grüneisen parameter by 3% or less in 18, and by 10 and 14% in the other two.", "The k-points can move a metal's low modes far: in our tests a denser mesh raised one by half in one metal, and made a large imaginary one real in another.", "The values leave out spin–orbit coupling."], "caution": "Some of these results are doubtful; see the notes after them.", "values": {"highest_mode_slope_cm-1_per_GPa": 2.8, "highest_mode_gruneisen_parameter": 1.71, "least_gruneisen_parameter_of_modes_from_50_cm-1": 1.0, "modes": [{"frequency_cm-1": 51, "symmetry": "B1u", "allowed_in": "neither Raman nor infrared", "gruneisen_parameter": 2.2, "slope_cm-1_per_GPa": 0.9, "kinetic_energy_and_motion": "Hf 67%, Cu 17%, Sb 16%"}, {"frequency_cm-1": 61, "symmetry": "E2u", "allowed_in": "neither Raman nor infrared", "gruneisen_parameter": 1.5, "slope_cm-1_per_GPa": 0.7, "kinetic_energy_and_motion": "Hf 59%, Sb 37%"}, {"frequency_cm-1": 76, "symmetry": "A2g", "allowed_in": "neither Raman nor infrared", "gruneisen_parameter": 2.7, "slope_cm-1_per_GPa": 1.5, "kinetic_energy_and_motion": "Hf 76%, Sb 24%"}, {"frequency_cm-1": 79, "symmetry": "E2g", "allowed_in": "Raman", "gruneisen_parameter": 2.0, "slope_cm-1_per_GPa": 1.2, "kinetic_energy_and_motion": "Hf 72%, Sb 28%"}, {"frequency_cm-1": 86, "symmetry": "E1g", "allowed_in": "Raman", "gruneisen_parameter": 1.0, "slope_cm-1_per_GPa": 0.7, "kinetic_energy_and_motion": "Hf 71%, Sb 29%"}, {"frequency_cm-1": 87, "symmetry": "E1u", "allowed_in": "infrared", "gruneisen_parameter": 1.7, "slope_cm-1_per_GPa": 1.1, "kinetic_energy_and_motion": "Hf 73%, Cu 18%"}, {"frequency_cm-1": 91, "symmetry": "B2g", "allowed_in": "neither Raman nor infrared", "gruneisen_parameter": 1.6, "slope_cm-1_per_GPa": 1.1, "kinetic_energy_and_motion": "Hf 78%, Sb 22%"}, {"frequency_cm-1": 92, "symmetry": "B1g", "allowed_in": "neither Raman nor infrared", "gruneisen_parameter": 1.9, "slope_cm-1_per_GPa": 1.4, "kinetic_energy_and_motion": "Hf 100%"}, {"frequency_cm-1": 96, "symmetry": "B2u", "allowed_in": "neither Raman nor infrared", "gruneisen_parameter": 2.0, "slope_cm-1_per_GPa": 1.4, "kinetic_energy_and_motion": "Hf 76%, Sb 24%"}, {"frequency_cm-1": 96, "symmetry": "A2u", "allowed_in": "infrared", "gruneisen_parameter": 2.1, "slope_cm-1_per_GPa": 1.5, "kinetic_energy_and_motion": "Hf 94%"}, {"frequency_cm-1": 104, "symmetry": "E1u", "allowed_in": "infrared", "gruneisen_parameter": 2.1, "slope_cm-1_per_GPa": 1.6, "kinetic_energy_and_motion": "Hf 81%, Sb 18%"}, {"frequency_cm-1": 110, "symmetry": "A1g", "allowed_in": "Raman", "gruneisen_parameter": 1.7, "slope_cm-1_per_GPa": 1.4, "kinetic_energy_and_motion": "Hf 74%, Sb 26%"}, {"frequency_cm-1": 112, "symmetry": "E2g", "allowed_in": "Raman", "gruneisen_parameter": 1.9, "slope_cm-1_per_GPa": 1.6, "kinetic_energy_and_motion": "Hf 89%"}, {"frequency_cm-1": 119, "symmetry": "E2u", "allowed_in": "neither Raman nor infrared", "gruneisen_parameter": 1.8, "slope_cm-1_per_GPa": 1.6, "kinetic_energy_and_motion": "Hf 97%"}, {"frequency_cm-1": 119, "symmetry": "E1g", "allowed_in": "Raman", "gruneisen_parameter": 1.7, "slope_cm-1_per_GPa": 1.6, "kinetic_energy_and_motion": "Hf 96%"}, {"frequency_cm-1": 129, "symmetry": "A2u", "allowed_in": "infrared", "gruneisen_parameter": 2.3, "slope_cm-1_per_GPa": 2.2, "kinetic_energy_and_motion": "Sb 70%, Hf 21%; stretches Hf–Sb"}, {"frequency_cm-1": 130, "symmetry": "E2g", "allowed_in": "Raman", "gruneisen_parameter": 1.8, "slope_cm-1_per_GPa": 1.8, "kinetic_energy_and_motion": "Hf 99%"}, {"frequency_cm-1": 143, "symmetry": "E2u", "allowed_in": "neither Raman nor infrared", "gruneisen_parameter": 2.1, "slope_cm-1_per_GPa": 2.3, "kinetic_energy_and_motion": "Sb 59%, Hf 34%; stretches Hf–Sb"}, {"frequency_cm-1": 146, "symmetry": "B1u", "allowed_in": "neither Raman nor infrared", "gruneisen_parameter": 1.8, "slope_cm-1_per_GPa": 2.0, "kinetic_energy_and_motion": "Sb 57%, Cu 40%"}, {"frequency_cm-1": 160, "symmetry": "B2g", "allowed_in": "neither Raman nor infrared", "gruneisen_parameter": 2.0, "slope_cm-1_per_GPa": 2.4, "kinetic_energy_and_motion": "Sb 78%, Hf 22%; stretches Hf–Sb"}, {"frequency_cm-1": 165, "symmetry": "E1g", "allowed_in": "Raman", "gruneisen_parameter": 2.0, "slope_cm-1_per_GPa": 2.5, "kinetic_energy_and_motion": "Sb 67%, Hf 33%; stretches Hf–Sb"}, {"frequency_cm-1": 167, "symmetry": "A2g", "allowed_in": "neither Raman nor infrared", "gruneisen_parameter": 1.6, "slope_cm-1_per_GPa": 2.0, "kinetic_energy_and_motion": "Sb 55%, Hf 45%; stretches Hf–Sb"}, {"frequency_cm-1": 168, "symmetry": "A2u", "allowed_in": "infrared", "gruneisen_parameter": 1.4, "slope_cm-1_per_GPa": 1.8, "kinetic_energy_and_motion": "Cu 80%, Hf 18%"}, {"frequency_cm-1": 168, "symmetry": "E2g", "allowed_in": "Raman", "gruneisen_parameter": 1.8, "slope_cm-1_per_GPa": 2.3, "kinetic_energy_and_motion": "Sb 88%; stretches Hf–Sb"}, {"frequency_cm-1": 169, "symmetry": "E1u", "allowed_in": "infrared", "gruneisen_parameter": 1.9, "slope_cm-1_per_GPa": 2.4, "kinetic_energy_and_motion": "Sb 72%, Hf 27%; stretches Hf–Sb"}, {"frequency_cm-1": 172, "symmetry": "E2u", "allowed_in": "neither Raman nor infrared", "gruneisen_parameter": 1.74, "slope_cm-1_per_GPa": 2.3, "kinetic_energy_and_motion": "Cu 88%"}, {"frequency_cm-1": 179, "symmetry": "A1g", "allowed_in": "Raman", "gruneisen_parameter": 1.78, "slope_cm-1_per_GPa": 2.4, "kinetic_energy_and_motion": "Sb 74%, Hf 26%; stretches Hf–Sb"}, {"frequency_cm-1": 180, "symmetry": "B2u", "allowed_in": "neither Raman nor infrared", "gruneisen_parameter": 1.91, "slope_cm-1_per_GPa": 2.6, "kinetic_energy_and_motion": "Sb 76%, Hf 24%; stretches Hf–Sb"}, {"frequency_cm-1": 183, "symmetry": "E2g", "allowed_in": "Raman", "gruneisen_parameter": 1.77, "slope_cm-1_per_GPa": 2.5, "kinetic_energy_and_motion": "Sb 72%, Hf 28%; stretches Hf–Sb"}, {"frequency_cm-1": 184, "symmetry": "E1u", "allowed_in": "infrared", "gruneisen_parameter": 1.8, "slope_cm-1_per_GPa": 2.5, "kinetic_energy_and_motion": "Sb 70%, Hf 27%; stretches Hf–Sb"}, {"frequency_cm-1": 190, "symmetry": "B1u", "allowed_in": "neither Raman nor infrared", "gruneisen_parameter": 1.9, "slope_cm-1_per_GPa": 2.7, "kinetic_energy_and_motion": "Cu 43%, Hf 35%, Sb 22%"}, {"frequency_cm-1": 191, "symmetry": "E1u", "allowed_in": "infrared", "gruneisen_parameter": 1.61, "slope_cm-1_per_GPa": 2.3, "kinetic_energy_and_motion": "Cu 73%, Hf 25%"}, {"frequency_cm-1": 206, "symmetry": "B1u", "allowed_in": "neither Raman nor infrared", "gruneisen_parameter": 1.65, "slope_cm-1_per_GPa": 2.6, "kinetic_energy_and_motion": "Hf 95%"}, {"frequency_cm-1": 214, "symmetry": "A2g", "allowed_in": "neither Raman nor infrared", "gruneisen_parameter": 1.71, "slope_cm-1_per_GPa": 2.8, "kinetic_energy_and_motion": "Hf 79%, Sb 21%; stretches Hf–Sb"}], "bulk_modulus_GPa": 132, "percent_change_of_axes_for_1_percent_of_volume": {"a": 0.34, "c": 0.33}}, "structure": {"cell": {"a": 8.529, "c": 5.729}, "sites": [["Hf", "4d", "1/3", "2/3", 0], ["Hf", "6g", 0.2627, 0, 0.25], ["Cu", "2b", 0, 0, 0], ["Sb", "6g", 0.6136, 0, 0.25]], "relaxed_in": "r²SCAN", "starting_structure": "a calculated one from the Materials Project"}, "ground_state": {"method": "r²SCAN", "program": "dft", "energy_above_hull_meV_per_atom": 0, "magnetic_order": "none"}, "notes_on_the_results": {"notes": ["If it's really a metal, free electrons largely hide the infrared lines.", "A separate calculation of its harmonic spectrum, by frozen waves, found no imaginary mode at its own wavevectors."]}, "run_times": {"this_property": ["r²SCAN relaxation in a fixed cell, 5 runs (18 atoms, 324 k-points): from 22 s (2 steps) to 43 s (4 steps) on 16 vCPUs, summing to 2.8 min.", "r²SCAN DFPT Γ-point phonons with their ground state, 3 runs (18 atoms, 324 k-points): 97 min to 1.8 h each on 16 vCPUs (AMD EPYC), summing to 5.1 h.", "Together these used 82 vCPU-hours."]}}